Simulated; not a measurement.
{"formula": "C4H14F2N2O10P2U2", "space_group": "P-1", "property": "point defect", "of": {"defect": "O vacancy", "site": ["O", "2i", 0.0728, 0.7191, 0.9901]}, "method": {"name": "r²SCAN+rVV10 supercell at one k-point, searched from several starting structures in PBEsol, corrected for its size, and set against HSE06's band edges", "program": "VASP 6.6.1, with our DFT code for the band edges and the permittivity, and pydefect 0.10.1 for the correction", "known_error": "Seven anion vacancies' levels were 0.6 eV from measured ones on average; formation energies were 0.5 eV off for Schottky and Frenkel pairs, nearly all in halides, and a like calculation of neutral oxygen vacancies was 0.8 eV off."}, "notes": ["Only the nearest neighbours are listed, so longer bonds may be left out.", "The remaining notes are on the crystal's structure and ground state.", "Where empty 5f levels set the gap, that in r²SCAN+rVV10 can be far narrower than a hybrid functional's, and we haven't tested it against measurement.", "With spin–orbit coupling a gap in r²SCAN+rVV10 is usually too narrow, so it needn't be nearer the real one than the gap without."], "caution": "Some of these results are doubtful; see the notes after them.", "values": {"stable_charges": null, "transition_levels": null, "formation_energy_with_fermi_level_at_valence_band_top_eV": null, "formation_energy_with_fermi_level_in_mid_gap_eV": null}, "structure": {"cell": {"a": 6.563, "b": 6.883, "c": 9.009, "alpha": 102.76, "beta": 109.6, "gamma": 97.99}, "sites": [["N", "2i", 0.1791, 0.4077, 0.4887], ["H", "2i", 0.0664, 0.8024, 0.7272], ["H", "2i", 0.11, 0.7979, 0.5437], ["H", "2i", 0.1488, 0.4582, 0.7174], ["H", "2i", 0.2376, 0.4851, 0.4184], ["H", "2i", 0.2718, 0.3609, -0.0226], ["H", "2i", 0.2776, 0.3048, 0.5106], ["H", "2i", 0.3728, 0.6327, 0.7127], ["U", "2i", 0.3159, 0.882, 0.2558], ["C", "2i", 0.0578, 0.703, 0.6123], ["C", "2i", 0.1996, 0.551, 0.6466], ["P", "2i", 0.1807, 0.3303, 0.0927], ["O", "2i", 0.0728, 0.7191, 0.9901], ["O", "2i", 0.0797, 0.889, 0.3123], ["O", "2i", 0.2668, 0.5274, 0.2367], ["O", "2i", 0.2651, 0.1567, 0.1547], ["O", "2i", 0.4394, 0.1262, 0.7879], ["F", "2i", 0.5014, 0.1797, 0.4847]], "relaxed_in": "r²SCAN+rVV10", "starting_structure": "a measured one from the Crystallography Open Database"}, "ground_state": {"method": "r²SCAN+rVV10", "program": "our DFT code", "energy_above_hull_meV_per_atom": 126, "magnetic_order": "none"}, "notes_on_the_results": {"notes": ["Those differ slightly, which adds to the error of any difference between the runs, and can by itself fail a check.", "Charges from +2 to −2 were calculated, in a supercell of 108 atoms whose images lie 9.6 Å apart. There, at one mean-value k-point, away from Γ, VASP relaxed eleven defect structures with PBEsol, and then, with r²SCAN+rVV10, the best at each charge that the defect held. A relaxation stops, often at its first step in the second functional, once it is predicted to gain under 4 meV more in the first or 8 meV in the second, and that gain is counted. One that runs out of steps may have up to 50 meV left. The size correction (after Kumagai and Oba) uses a static permittivity of 4.2 to 8.1 by axis. Of two sites it is on the one that is lowest at a charge of 0, by 0.16 eV in PBEsol. Its other charges were started only there, and on another site its levels may differ. Of the five sites that O has, only three were calculated.", "The band edges are HSE06's, by our DFT code, 4.5 eV apart. Aligned by the mean electrostatic potential, HSE06's valence-band top lies 0.71 eV below r²SCAN+rVV10's, and its conduction-band bottom 1.03 eV above r²SCAN+rVV10's, whose gap is 2.73 eV with the supercell's settings. These values leave out spin–orbit coupling, which narrows the ground state's gap by 0.27 eV. Unless it is said below, a deep level stays put while those edges move, so its depth changes by that edge's shift.", "The defect's levels aren't settled, since at a charge of +1, 0, −1 and −2 a run didn't finish or didn't settle.", "The study goes on without counting those runs of the defect, so none of the numbers below is settled. That leaves no calculated state at a charge of +1, −1 and −2, though one there may be stable. It may lie far lower, so any formation energy below may be far too high, and any charge beyond those that were calculated is a guess. The perfect crystal itself may gain by the distortion that one of the defect's states sets off. As the Fermi level rises through the gap, the defect's charge goes from +2 to 0. (+2/0) isn't settled: at a charge of +1, a state that holds its electron may be missing. Whatever that state's energy, the charges +2 and 0 cross 2.39 eV above the valence-band top and 2.09 eV below the conduction-band bottom. The charge of 0 may not be stable at all, since the state at a charge of +1 may lie lower.", "At a charge of 0, its nearest P (at first 1.53 Å away) moves about 0.2 Å inwards. At a charge of +2, one H atom nearby moves 2.3 Å, and then has 1 O at 1.00 Å.", "Formation energy, not settled: 1.99 eV with the Fermi level in mid-gap (−2.48 eV at the valence-band top and 2.29 eV at the conduction-band bottom), with a chemical potential, counted from the element at 0 K, of −2.56 eV for O, in equilibrium with elemental C, solid CH₄ from the Materials Project, solid H₂O from the Materials Project, solid UO₂ from our own calculations, solid U₃F₁₂·H₂O from the Materials Project, solid U(PO₄)F (structure by analogy) and solid (NH₄)₂HPO₄ from the Materials Project. By these energies the crystal can't form from F₂, H₂, N₂ and O₂ at 1000 K and 1 bar (−1.09 eV for F, −0.71 eV for H, −1.03 eV for N and −1.10 eV for O), so, of the growths that its competing phases allow, the one that needs the least of those gases is taken, whether or not it is the best. Where the energy is below zero, the defect would form until it had moved the Fermi level. These energies put the crystal 126 meV per atom above its competing phases of other formulas, so it is taken as level with them, which narrows the chemical potentials' range or fixes them.", "At a charge of +1, 0, −1 and −2 at least one starting structure didn't settle, or rearranged the whole cell, and is left out. It didn't settle on every site, so a lower one may have been missed. Much of the conduction-band bottom lies on U, whose 5f levels r²SCAN+rVV10 misplaces, so the defect's levels are less sure than usual.", "These further numbers aren't settled. With a calculated band mass of 20 free-electron masses, a hydrogen-like model would bind the electron at a charge of +1 by roughly 28 eV, though it doesn't hold for so tight an orbit."]}, "run_times": {"this_property": ["Our DFT code, r²SCAN single point, 2 runs (36 atoms): 11 s (36 k-points) and 25 s (120 k-points) on 16 vCPUs (AMD EPYC).", "Our DFT code, r²SCAN single point with band energies, 2 runs (36 atoms, 36 k-points): 22 s (bands at 105 k-points) and 24 s (bands at 46 k-points) on 16 vCPUs (AMD EPYC).", "Our DFT code, HSE06 single point with band energies (36 atoms, 36 k-points, bands at 2 k-points): 3.0 min on 32 vCPUs (AMD EPYC).", "Our DFT code, r²SCAN single point with band energies (36 atoms, 60 k-points, bands at 4 k-points): 14 s on 16 vCPUs (AMD EPYC).", "Our DFT code, r²SCAN DFPT Γ-point phonons, permittivity and Born charges with their ground state (36 atoms, 48 k-points, 4×4×4 k-mesh for the field's response in a reduced basis): 44 min on 16 vCPUs (AMD EPYC).", "pydefect, finite-size charge corrections, 4 runs: 2 to 3 s each on 4 vCPUs, summing to 9 s.", "Its runs, timed or not, include those on the perfect crystal, and any on an element, but not those behind its hull of competing phases."]}}